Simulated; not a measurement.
{"formula": "Cu2FeInSe4", "space_group": "I-42m", "property": "lattice thermal conductivity", "of": {"temperature_K": 300}, "method": {"name": "the phonons' Boltzmann equation with three-phonon, four-phonon and isotope scattering but none by spins, and wave-like tunnelling between branches, on forces from r²SCAN", "program": "The DFT code, phono3py 4.13 and FourPhonon 1.3, with our own scripts for the force constants", "known_error": "In our test of r²SCAN near 300 K on 44 crystals that are bonded in three dimensions, it lay typically 13% above single crystals' measured values and 50% above polycrystals', and one in ten was off by a factor of 2. None of those was a metal or a magnet, or held hydrogen."}, "notes": ["The crystal is taken as perfectly ordered, and any mixing of its elements on one kind of site, as in a solid solution, would usually lower the conductivity, and greatly if their masses differ widely.", "The conductivity is a mean over directions, for the perfect lattice as it is at 0 K, whether or not that survives to this temperature.", "The strongest bonds set the cubic forces' share, which says little of a loosely held atom.", "The carriers' medians are weighted by the heat that each mode carries, and that of the free path needn't be the product of the other two. These medians follow whichever modes still carry the heat, so more scattering can raise them.", "Branches are counted from the lowest at each wavevector.", "The phonons' mesh has 1,210 wavevectors, and a listed mode's share of the heat is that of all its equivalent wavevectors together. The modes nearest Γ also stand for the longer waves that the mesh misses, so their shares, and those of the lowest frequencies, depend on the mesh. The four-phonon rates are sampled at random, so the lifetime and share of a mode that is scattered mostly that way can be far off.", "Tunnelling between branches is in the conductivity, and is left out of the shares of the heat and of the medians.", "The heat capacity and the diffusivity too are the vibrations' alone.", "Wavevectors q are in the reciprocal axes of the conventional cell.", "The remaining notes are on the crystal's structure and ground state.", "A non-collinear magnetic order, of which none was calculated, may be lower.", "r²SCAN can choose the wrong magnetic order, or give one to a crystal that really has none."], "caution": "Some of these results are doubtful; see the notes after them.", "structure": {"cell": {"a": 5.689, "c": 11.306}, "sites": [["Cu", "4d", 0, 0.5, 0.25], ["Fe", "2a", 0, 0, 0], ["In", "2b", 0, 0, 0.5], ["Se", "8i", 0.2344, 0.2344, 0.133]], "relaxed_in": "r²SCAN", "starting_structure": "a calculated one from the Materials Project"}, "values": {"conductivity_W_per_m_K": 7.2, "conductivity_by_axis_W_per_m_K": {"a": 7.3, "b": 7.3, "c": 6.9}, "isotopically_pure_conductivity_W_per_m_K": 7.2, "conductivity_in_100_nm_grains_W_per_m_K": 2.8, "conductivity_by_axis_within_one_100_nm_grain_W_per_m_K": {"a": 3.0, "b": 3.0, "c": 2.5}, "frequency_below_which_heat_is_carried_in_100_nm_grains_cm-1": {"50%": 41, "90%": 95}, "percent_of_heat_by_the_lowest_three_branches_in_100_nm_grains": 69, "lattice_thermal_diffusivity_mm2_per_s": 4.1, "isochoric_heat_capacity_MJ_per_m3_K": 1.73, "heat_carriers": {"median_free_path_nm": 220, "median_speed_km_per_s": 2.1, "median_lifetime_ps": 90, "percent_of_heat_capacity_that_carries_half_the_heat": 0.41}, "frequency_below_which_heat_is_carried_cm-1": {"50%": 26, "90%": 69}, "percent_of_heat_by_frequency_cm-1": {"0 to 20": 25, "20 to 30": 29, "30 to 40": 18, "40 to 50": 11, "50 to 60": 4, "60 to 70": 2, "70 to 80": 3, "80 to 90": 1, "90 to 100": 2, "over 100": 4}, "percent_of_heat_by_branch": {"1": 34, "2": 29, "3": 24, "4": 1, "5": 1, "6": 2, "7 to 24": 9}, "modes_that_carry_the_most_heat": [{"branch": 3, "at": "q = (1/11, 0, 0)", "equivalent_wavevectors": 4, "frequency_cm-1": 21, "speed_km_per_s": 3.9, "lifetime_ps": 250, "percent_of_heat": 7.0}, {"branch": 1, "at": "q = (1/11, 0, 0)", "equivalent_wavevectors": 4, "frequency_cm-1": 12, "speed_km_per_s": 2.2, "lifetime_ps": 470, "percent_of_heat": 4.4}, {"branch": 2, "at": "q = (1/11, 0, 0)", "equivalent_wavevectors": 4, "frequency_cm-1": 13, "speed_km_per_s": 2.3, "lifetime_ps": 370, "percent_of_heat": 3.8}, {"branch": 3, "at": "q = (1/11, 0, 1/5)", "equivalent_wavevectors": 8, "frequency_cm-1": 33, "speed_km_per_s": 4.0, "lifetime_ps": 69, "percent_of_heat": 3.8}, {"branch": 3, "at": "q = (0, 0, 1/5)", "equivalent_wavevectors": 2, "frequency_cm-1": 23, "speed_km_per_s": 3.8, "lifetime_ps": 240, "percent_of_heat": 3.7}, {"branch": 2, "at": "q = (1/11, 0, 1/5)", "equivalent_wavevectors": 8, "frequency_cm-1": 18, "speed_km_per_s": 2.2, "lifetime_ps": 210, "percent_of_heat": 3.7}, {"branch": 1, "at": "q = (1/11, 0, 1/5)", "equivalent_wavevectors": 8, "frequency_cm-1": 13, "speed_km_per_s": 1.6, "lifetime_ps": 340, "percent_of_heat": 2.9}, {"branch": 1, "at": "q = (2/11, 1/11, 1/5)", "equivalent_wavevectors": 16, "frequency_cm-1": 23, "speed_km_per_s": 1.8, "lifetime_ps": 140, "percent_of_heat": 2.2}], "heat_capacity_weighted_anharmonic_linewidth_percent_of_frequency": 2.2, "cubic_forces_at_classical_thermal_displacements_percent_of_harmonic": 23, "four_phonon_percent_of_heat_carrying_phonons_scattering": 18, "tunnelling_percent_of_conductivity": 1}, "ground_state": {"method": "r²SCAN", "program": "dft", "energy_above_hull_meV_per_atom": 32, "magnetic_order": "antiferromagnetic"}, "notes_on_the_results": {"notes": ["The force constants were fitted to the forces in 68 randomly displaced supercells, without the long-range forces of Born charges, which couldn't be calculated.", "The forces are those of the antiferromagnetic state that was calculated, at 0 K. Its spins then have less symmetry than the crystal, so the fit averages the force constants over their domains, and misses the harmonic forces by 1.3%. Heat that the spins carry is left out, and so is their scattering of phonons. That scattering would lower the lattice's part, above all where the spins are disordered. In our test at 300 K, MnF₂, MnO and MnTe, and NiO and Fe₂O₃ with a U, came out at 0.7 to 1.4 times their measured conductivities, but Cr₂O₃ at 3.4 times.", "The conductivity would be 23% higher without four-phonon scattering, and unchanged in the relaxation-time approximation.", "Our own correction for the longest sound waves, which phono3py's mesh samples poorly, gives 17% of the conductivity.", "The grains' walls are taken to scatter every phonon. The conductivity in grains includes 0.11 W/(m K) of tunnelling, which was calculated again with the walls' scattering added to the modes' widths. The values by axis within one grain include tunnelling.", "By the fitted force constants, the lowest optical mode at Γ is 61 cm⁻¹, moving the atoms mostly perpendicular to c, with 37% of its kinetic energy on Se, 31% on Cu and 29% on In; and the lowest mode of the waves that double the cell, at q = (1/2, 1/2, 0), is 44 cm⁻¹, with 39% of its kinetic energy on Se, 39% on In and 22% on Cu. A mode can be low because its atoms are heavy, so these shares needn't show which atom is held most loosely.", "A separate calculation of its harmonic spectrum, by frozen waves, found no imaginary mode at its own wavevectors.", "The remaining notes are on the crystal's structure and ground state.", "Calculated moments can open a gap as narrow as this crystal's in one that is really a metal, as r²SCAN's do in TaSe₂, though a real gap may also be wider."]}, "run_times": {"this_property": ["Drawing of randomly displaced supercells: 1 s on 4 vCPUs (AMD EPYC).", "r²SCAN single point, 72 runs (spin-polarised): from 83 s (48 atoms, 16 k-points) to 13 min (64 atoms, 24 k-points) on 16 vCPUs (Intel Xeon), summing to 4.6 h.", "PBEsol+U single point, 4 runs (16 atoms, spin-polarised): from 25 s to 43 s (both of those: 30 k-points) on 4 vCPUs (Intel Xeon), summing to 2.0 min.", "PBEsol+U single point (16 atoms, 288 k-points, spin-polarised): 83 s on 16 vCPUs (Intel Xeon).", "PBEsol+U search for the lowest filling of the orbitals, 2 runs (16 atoms, 15 k-points, spin-polarised, light settings): 38 s to 2.3 min each on 4 vCPUs (Intel Xeon).", "PBEsol+U relaxation (16 atoms, 120 k-points, spin-polarised, 7 steps): 1.7 min on 16 vCPUs (Intel Xeon).", "PBEsol+U single point with band energies (16 atoms, 288 k-points, bands at 183 k-points, spin-polarised): 2.6 min on 16 vCPUs (Intel Xeon).", "phono3py and FourPhonon, phonon Boltzmann transport with three-phonon scattering and randomly sampled four-phonon processes, after a fit of force constants to given forces (8 atoms, 1,210 three-phonon q-points): 2.7 min on 16 vCPUs (AMD EPYC).", "Together these used 75 vCPU-hours."]}}